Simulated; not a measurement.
{"formula": "TaNi2Ir", "space_group": "Cmcm", "property": "orbital make-up of the electronic states", "method": {"name": "r²SCAN, with Löwdin's projections of the states", "program": "our DFT code", "known_error": "In our tests on 61 crystals, our DFT code and VASP agreed within 0.05 eV on a centre and 1 point on a share nine times in ten, but another choice of orbitals often changes a share by 10 to 60% of itself, and typically moves a centre by 0.1 eV, or by 0.3 for an early metal's d and 0.7 for a metal's p."}, "notes": ["Our DFT code projects the states on free atoms' orbitals, made orthogonal by Löwdin's method, and our own script averages over energy, so counts and shares are approximate.", "A shell's centre is the mean energy of the middle 80% of its filled states, over all its element's atoms, and its marks are the means around their 10% and 90% points. Its count includes its share of the bonds, so a formally empty shell has one too.", "Energies are from the Fermi level, and states are counted down to −12 eV, or −17 for Ta 5d. A shell may have gaps between its marks, so its centre is a mean and needn't be a level. Weight in a distant band can pull a mark far out, and the centre too.", "Densities of states are of both spins, and are converged to about 5%, except beside narrow peaks and in dips. Those at the Fermi level are averaged over about 0.1 eV, so beside a steep edge they take in its tail.", "The rest of the states lies in shells that aren't named, such as most elements' outer s, or in no orbital, as between the atoms. Most metals' empty p shells aren't projected on, so their neighbours' counts and shares take in part of that weight.", "These states are calculated without spin–orbit coupling, which would split Ir 5d and Ta 5d."], "structure": {"cell": {"a": 5.304, "b": 9.164, "c": 4.283}, "sites": [["Ta", "4c", 0, 0.1675, 0.25], ["Ni", "8g", 0.2496, 0.4219, 0.25], ["Ir", "4c", 0, 0.6612, 0.25]], "relaxed_in": "r²SCAN", "starting_structure": "a calculated one from the Open Quantum Materials Database"}, "values": {"filled_shells": {"Ta 5d": {"electrons_per_atom": 4.0, "centre_eV": -3.64, "lower_mark_eV": -6.0, "upper_mark_eV": -1.2}, "Ni 3d": {"electrons_per_atom": 8.8, "centre_eV": -2.25, "lower_mark_eV": -4.3, "upper_mark_eV": -0.9}, "Ir 5d": {"electrons_per_atom": 8.0, "centre_eV": -3.69, "lower_mark_eV": -5.7, "upper_mark_eV": -1.1}}, "states_at_the_fermi_level_per_eV_per_atom": 0.28, "mean_states_per_eV_per_atom_in_ranges_from_the_fermi_level": {"−1.5 to 0 eV": 1.09, "−0.3 to 0 eV": 0.47, "0 to 0.3 eV": 0.45, "0 to 1.5 eV": 0.62}, "shares_at_the_fermi_level_percent": {"Ni 3d": 53, "Ir 5d": 16, "Ta 5d": 15, "the rest": 16}, "states_at_the_fermi_level_per_eV_per_atom_of_its_element": {"Ta 5d": 0.17, "Ni 3d": 0.3, "Ir 5d": 0.19}}, "ground_state": {"method": "r²SCAN", "program": "our DFT code", "energy_above_hull_meV_per_atom": 0, "magnetic_order": "none"}, "notes_on_the_results": {"notes": ["Within 1.5 eV of the Fermi level the density of states, per eV and atom and averaged over about 0.1 eV, is highest (2.07) at −1.40 eV. It stays above half of that from −2.93 to −1.02 eV, which reaches beyond those 1.5 eV. Within 1.5 eV of the Fermi level it is lowest (0.26) at −0.05 eV."]}, "run_times": {"this_property": ["Our DFT code, r²SCAN single point with density of states (8 atoms, 8×8×8 k-mesh, 2,940-point k-mesh for the density of states): 30 s on 16 vCPUs (AMD EPYC)."]}}